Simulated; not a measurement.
{"formula": "K6AgF12", "space_group": "R-3", "property": "relaxed structure and formation energy", "method": {"name": "r²SCAN", "program": "dft", "known_error": "On oxides and halides in our tests, it missed measured formation enthalpies by 0.07 eV per atom and volumes by 1% on average. Its competing phases and elements may have used any of our builds. Put on one zero, their energies agreed within 0.13 meV per atom in nine of ten, but about one magnetic run in fifty ended in another state."}, "notes": ["The hull is built from a list of measured and predicted phases of these elements, in the same method. Most of those were relaxed by a learned potential and then loosely by DFT, which in a few left the potential's cell as it was.", "In our tests the cohesive energies of 22 transition metals missed by 0.4 eV per atom on average, and a compound carries its elements' errors in proportion.", "A label such as F1 counts that element's sites, in the structure's order.", "The formation energy is relative to bcc K, fcc Ag and F₂ molecules.", "Our list of phases has no other structure of this formula, so none was compared.", "r²SCAN can choose the wrong magnetic order, or give one to a crystal that really has none."], "caution": "Some of these results are doubtful; see the notes after them.", "values": {"formation_energy_eV_per_atom": -2.164, "energy_above_hull_meV_per_atom": 53, "cohesive_energy_eV_per_atom": 3.14, "band_gap_eV": 0.42, "gap_is_direct": true, "least_direct_gap_eV": 0.42, "density_g_per_cm3": 2.63, "volume_Å3_per_atom": 18.92, "magnetic_order": "ferrimagnetic", "kind_of_order_is_decided_in_this_method": false, "net_moment_μB_per_formula_unit": 1.0, "dimensions_of_bonding": 3, "is_polar": false, "nearest_neighbours_Å": {"F–F": 1.97, "Ag–F": 2.09, "K–F": 2.6}, "neighbours": {"K": "7 F at 2.60 to 2.75 Å", "Ag": "6 F at 2.09 Å [AgF₆ octahedron, angles 86 to 94°]", "F1": "1 Ag at 2.09 Å and 3 K (1 at 2.60, 1 at 2.61 and 1 at 2.70 Å)", "F2": "1 F at 1.97 Å and 4 K at 2.64 to 2.75 Å"}, "shortest_distances_of_other_pairs_Å": {"K–Ag": 3.76, "K–K": 3.77}, "lowest_mixture_of_other_formulas": [{"formula": "K2AgF6", "space_group": "C2/m", "share_of_atoms": 0.474, "formation_energy_eV_per_atom": -2.013, "structure_is_from": "Alexandria"}, {"formula": "KF2", "space_group": "I4/mmm", "share_of_atoms": 0.316, "formation_energy_eV_per_atom": -2.048, "structure_is_from": "our own calculations"}, {"formula": "KF", "space_group": "Fm-3m", "share_of_atoms": 0.21, "formation_energy_eV_per_atom": -2.929, "structure_is_from": "the Materials Project"}], "energy_above_that_mixture_meV_per_atom": 53}, "structure": {"cell": {"a": 11.011, "c": 10.272}, "sites": [["K", "18f", 0.0576, 0.4825, 0.3228], ["Ag", "3a", 0, 0, 0], ["F", "18f", 0.0382, 0.1763, 0.8918], ["F", "18f", 0.0902, 0.2643, 0.389]], "relaxed_in": "r²SCAN", "before_relaxation": {"source": "a calculated one from the Alexandria database", "space_group": "R-3", "cell": {"a": 11.149, "c": 10.615}, "sites": [["K", "18f", 0.0682, 0.4786, 0.3185], ["Ag", "3a", 0, 0, 0], ["F", "18f", 0.0476, 0.173, 0.8952], ["F", "18f", 0.0761, 0.2562, 0.3964]]}}, "notes_on_the_results": {"notes": ["DFT reaches this structure both by itself and after a learned potential has taken the relaxation's first steps. No distortion of lower symmetry was looked for, except any that an order of spins or orbitals brings, so the crystal may be unstable against one.", "The lowest orders that were compared lie within 1 meV per magnetic atom of each other, so in this method the crystal would order only below about 10 K, if at all, unless other pairs of spins couple more strongly.", "The magnetic order is undecided, since the lowest states are too close to rank with confidence.", "The band gap is direct, at the zone-boundary point k = (0, 1, 0.5). Both edges of the gap belong to the minority spin. Here k is in the reciprocal axes of the conventional cell.", "Without a U, the gap in r²SCAN of a compound with moments on an open d shell can be several times too narrow."]}, "run_times": {"relaxation_and_ground_state": ["The learned potential PET-MAD, first guess at the structure, which DFT may not use (19 atoms): 10 s on 4 vCPUs (AMD EPYC).", "r²SCAN single point, 3 runs (19 atoms): from 20 s to 25 s (both of those: 3×3×3 k-mesh, spin-polarised) on 4 vCPUs (Intel Xeon), summing to 65 s.", "r²SCAN single point, 10 runs (spin-polarised): from 8 s (19 atoms, 54 k-points, light settings) to 79 s (76 atoms, 16 k-points, light settings) on 16 vCPUs (Intel Xeon), summing to 4.2 min.", "r²SCAN relaxation (19 atoms, 5×5×5 k-mesh, spin-polarised, 12 steps): 4.8 min on 16 vCPUs (Intel Xeon).", "r²SCAN relaxation (19 atoms, 54 k-points, spin-polarised, 9 steps): 23 s on 16 vCPUs (Intel Xeon).", "r²SCAN single point, 17 runs (spin-polarised, light settings): from 12 s (19 atoms, 16 k-points) to 4.5 min (38 atoms, 32 k-points) on 4 vCPUs (Intel Xeon), summing to 15 min.", "r²SCAN single point with band energies, 2 runs (19 atoms, 128 k-points, spin-polarised): 20 s (bands at 33 k-points) and 47 s (bands at 79 k-points) on 16 vCPUs (Intel Xeon).", "Together these used 3.9 vCPU-hours."]}}